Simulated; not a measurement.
{"film": "amorphous In–Ga–Zn oxide (In:Ga:Zn = 3:1:1)", "defect": "one added H", "method": "Plane-wave PAW DFT in VASP 6.6.1, with the potentials In_d, Ga_d_GW, Zn, O and H, at 450 eV, in a periodic amorphous cell of about 72 metal atoms, made self-consistent at the one k-point (¼, ¼, ¼). Each run begins with a rough one in PBEsol, which in a charged cell gives a BRMIX warning, as it starts from neutral atoms. Every run is a single point at a structure that r²SCAN relaxed in our DFT code, in a cell that a learned potential had quenched. A defect's structure is a minimum from a search about one site. It needn't be the lowest there, nor its charge the stable one. The cell has one defect for about 100 O, and a uniform background cancels any charge. Its O are matched to the perfect film's by the least movement, which also names any vacant site, and a distance from the defect is from the nearest of that site and its H. r²SCAN and LAK are meta-GGAs, and HSE06 is a screened hybrid. A quadrupole coupling, as NMR sees it, is C_Q = eQV_zz/h, where V_zz is the largest principal value in size of the electric field gradient at the nucleus, with the atoms at rest and no spin. η is that tensor's asymmetry, from 0 to 1, and near 1 the sign of C_Q means little. Q is 2.85783 for ²H, −25.58 for ¹⁷O, 772 for ¹¹⁵In, 107 for ⁷¹Ga and 122 for ⁶⁷Zn, in mb (Pyykkö, Mol. Phys. 116, 1328, 2018), the last good to 8%. The cores are frozen, so their polarisation is left out. The atoms described are any H, any hydroxyl's O, the nearest metal to any H on metal and, where electrons are trapped, the nearby metal or pair of metals whose spheres gain most s electrons in r²SCAN. Beside an H, those must also match the metals that hold the electrons in our DFT code. If that leaves no O or no metal, the most changed one is added, which is that within 4 Å whose 1s level the defect moves most, up or down. In, Ga and Zn count as bonded to O within 2.65, 2.35 and 2.5 Å, and to H within 2.45, 2.2 and 2.25, and H to O within 1.3.", "film's_making": "The film is modelled by 8 cubic, periodic and stoichiometric cells of 168 atoms, with no surface and no hydrogen of their own. A learned potential cooled each from a melt, at 10 K/ps from 1,900 to 700 K, at no pressure. r²SCAN relaxed the cells to zero pressure, though a cube keeps a shear stress of about 1 GPa, and aged them: it put a vacancy (neutral, and +2) or a proton at each O, or a hydride beside each metal atom, relaxed, undid that and relaxed again, and kept any form that was over 0.04 eV lower with no O–O or metal–metal bond. A wider search can still find lower ones. A sputtered or ALD film isn't made so, and its structure may differ.", "known_errors": "Against PySCF's r²SCAN with all electrons in 11 small molecules, the gradients at In, Ga and Zn were on average 10 to 12% too small with the usual potentials, and 2 to 4% with semicore ones, which free the next s and p shells. With either they were about 4% too small at O, and 3% too large at H. In four cells of amorphous InGaZnO₄, semicore potentials raised In's by 10%, Ga's by 9% and Zn's by 4%. No value here is corrected for that. In five defects' cells with the usual potentials, a cutoff of 600 eV or four k-points moved an element's in r²SCAN by under 1% on average. No larger cell was tried, and no second code has repeated a film.", "lab_check": "Against seven measured couplings of Zn, Ga and O in crystalline oxides and hydroxides, r²SCAN's median miss was 20%, which misses our bar of 15%, LAK's 20% and HSE06's 18%. r²SCAN's were 20 to 26% too small at three Ga, 43% at the one Zn, and up to 17% too large at three O. With semicore potentials, which we tried afterwards, its median miss was 18%. We found none at In or H, or in a film.", "series": "Quadrupole couplings: added H atoms in amorphous In–Ga–Zn oxide (In:Ga:Zn = 3:1:1)", "cell": {"name": "cell 5, site 99", "atoms_with_no_defect": "In42 Ga14 Zn14 O98", "side_Å": 13.07, "film's_density_g/cm³": 6.27}, "charge": "−1", "hydrogen_is": "H on metal", "atoms_within_4_Å_of_the_defect_or_described_below,_by_their_numbers_in_this_cell,_xyz_in_Å": "H 168: 0.00 0.00 0.00; In 39: 1.12 0.60 1.40; In 4: 0.58 -2.09 -0.37; O 111: 2.07 -1.22 0.79; O 150: 0.40 -1.19 -2.34; Ga 46: -2.51 0.23 -1.15; O 141: -1.38 1.44 -1.96; O 101: -0.20 2.35 1.59; Zn 69: -2.06 -0.72 1.85; O 97: -0.52 -0.06 2.87; O 131: -1.16 -2.38 1.24; O 154: -2.76 0.79 0.64; In 38: 0.45 0.83 -2.79; O 119: -2.49 -1.60 -1.28; Zn 62: -1.99 2.65 0.84; O 112: 2.03 1.99 -2.19; O 137: 2.43 2.36 1.22; Zn 67: -0.90 1.82 3.33; O 152: 1.99 0.59 3.35; O 143: -0.58 -3.65 -1.48", "about_this_form": ["This form came from a search for H on metal, which usually isn't the lowest at this charge: in r²SCAN a hydroxyl beside a metal–metal bond is often lower."], "nuclei": [{"nucleus": "²H of atom 168", "is": "an H on metal", "neighbours_(and_how_many_O_each_metal_has)": "In at 1.89 Å (5 O), In at 2.20 Å (5 O); nearest O at 2.53 and 2.66 Å", "C_Q_MHz": {"r²SCAN": 0.031, "LAK": 0.033, "HSE06": 0.032}, "η": {"r²SCAN": 0.54, "LAK": 0.54, "HSE06": 0.52}}, {"nucleus": "¹⁷O of atom 111", "is": "the most changed O within 4 Å", "neighbours_(and_how_many_O_each_metal_has)": "Zn at 1.91 Å (4 O), In at 2.08 Å (5 O), In at 2.15 Å (5 O)", "from_the_defect_Å": 2.53, "in_the_perfect_film": "Zn at 2.01 Å (4 O), In at 2.06 Å (5 O), In at 2.08 Å (5 O)", "moved_from_there_Å": 0.19, "in_the_perfect_film_in_r²SCAN": {"C_Q_MHz": 6.16, "η": 0.24}, "C_Q_MHz": {"r²SCAN": 4.58, "LAK": 4.08, "HSE06": 4.85}, "η": {"r²SCAN": 0.42, "LAK": 0.45, "HSE06": 0.43}}, {"nucleus": "¹¹⁵In of atom 39", "is": "the nearest metal to an H on metal", "neighbours": "O at 2.14, 2.15, 2.20, 2.20 and 2.31 Å; H at 1.89 Å; nearest metal Zn at 3.05 Å", "from_the_defect_Å": 1.89, "in_the_perfect_film": "O at 2.06, 2.08, 2.13, 2.15 and 2.24 Å; nearest metal Zn at 2.99 Å", "moved_from_there_Å": 0.2, "in_the_perfect_film_in_r²SCAN": {"C_Q_MHz": -173, "η": 0.08}, "C_Q_MHz": {"r²SCAN": 215, "LAK": 214, "HSE06": 224}, "η": {"r²SCAN": 0.64, "LAK": 0.64, "HSE06": 0.64}}], "other_atoms_within_4_Å": {"columns": "the atom (and its neighbours), its distance from the defect in Å, C_Q in MHz in the perfect film in r²SCAN, the same here in r²SCAN, LAK and HSE06, and η here in r²SCAN", "rows": ["In 4 (5 O and 1 H, was 5 O) 2.20 -191 -252 -248 -269 0.71", "O 150 (In3) 2.66 4.99 4.75 4.38 4.97 0.36", "Ga 46 (4 O) 2.77 -17.2 -16.9 -17.0 -17.8 0.98", "O 141 (In2Ga) 2.79 5.27 5.75 5.30 6.03 0.40", "O 101 (In2Zn2) 2.84 -1.87 -1.62 -1.49 -1.76 0.48", "Zn 69 (4 O) 2.86 -18.5 -16.1 -16.3 -16.8 0.83", "O 97 (InGaZn2) 2.92 -2.57 -3.08 -2.96 -3.18 0.57", "O 131 (In3Zn) 2.92 -2.72 -2.20 -2.13 -2.26 0.43", "O 154 (InGaZn2) 2.94 -1.46 1.38 1.40 1.36 0.84", "In 38 (4 O) 2.95 228 208 202 217 0.50", "O 119 (In2Ga) 3.23 -5.44 -5.22 -5.00 -5.38 0.28", "Zn 62 (4 O) 3.42 -18.7 -17.5 -17.7 -18.4 0.74", "O 112 (In2Ga) 3.59 4.96 5.11 4.76 5.37 0.30", "O 137 (In3Zn) 3.60 -2.60 2.60 -2.56 -2.61 0.99", "Zn 67 (4 O) 3.91 29.8 29.3 29.8 29.7 0.86", "O 152 (In3) 3.94 3.14 3.75 3.39 4.06 0.51", "O 143 (In3Ga) 3.98 -1.37 -1.45 -1.47 -1.45 0.34"]}, "run_times": ["r²SCAN ground state, with core levels and field gradients, in VASP, 2 runs (168 to 169 atoms): 619 to 1,169 s each on 16 vCPUs (AMD EPYC).", "LAK ground state, with core levels and field gradients, in VASP (169 atoms): 648 s on 16 vCPUs (Intel Xeon).", "HSE06 ground state, with core levels and field gradients, in VASP (169 atoms): 2,552 s on 16 vCPUs (AMD EPYC)."]}